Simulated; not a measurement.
{"step": "Ir(CH2CHCH2)(CO)3* → Ir(CH2CHCH)(CO)3* + H*", "covered_by": "O*, 12 in the cell, or 7.4 a nm²", "face": "Ir(111)", "about": "Part of a network of reactions for the thermal atomic layer deposition of Ir on itself. The slab was cut from the crystal at rev-vdW-DF2's lattice (a = 3.859 Å), and is 11.1 Å thick, with its lowest 67% of atoms held. In rev-vdW-DF2's tests of this slab with Cl, CO and an adatom, a finer k-mesh than the energies' moved an energy of adsorption by up to 0.02 eV (1.0%), a wider cell (where the site was the same) by 0.05 eV (2.3%), and more held layers by 0.06 eV (2.9%), where the percentages are of those energies' mean size.", "method": "Plane-wave PAW DFT in our DFT code. rev-vdW-DF2 made the structures and vibrations, from starts that learned potentials proposed, and r²SCAN+rVV10, optB88-vdW and RPBE are single points on those structures. optB88-vdW is close kin to rev-vdW-DF2, so their agreement shows little. RPBE has no dispersion, so it binds large fragments too weakly, to the slab and to each other. A star marks what is adsorbed. Energies are electronic, with no zero-point energy unless they say so. PET-MAD ran with D3 dispersion. The slab is Ir150, with its lowest 100 atoms held, in a cell of 1.61 nm² by 30 Å, with a dipole correction. Its k-mesh is 2×2 shifted for structures and 3×3 shifted for energies, which are extrapolated from a Gaussian smearing of 0.2 eV. Each energy had a search for lower electronic states. rev-vdW-DF2's also tested for a magnet, and the other methods have spin only where it found one. In a bond or a structure the slab's atoms are marked (s) and the layer's (l), and z is from the slab's highest atom under the layer alone. Atoms count as bonded within 1.22 times the sum of their covalent radii plus 0.1 Å, and hollows of different stacking aren't told apart. Wavenumbers are with the slab held still, so by the reduced mass the stretch of a bond to one of its atoms is too low, by up to about half where that atom is much the lighter. The layer is held still too, so the stretch of a heavy atom's bond to one of its light atoms can be several times too low. The layer's copies are spectators, and whatever the equation names is added to them. Every structure has that same count, which stay whole on the slab but are arranged anew, and its energy is taken against the layer alone, as its own search arranged it, which needn't be the lowest way. What is added can squeeze the spectators into the rest of a small cell, which can cost more than on a wide face at this coverage. Only a metal atom that is added, bare or in a complex, may bond to spectators, and not if one of its ligands is their like. Any other bond to one counts as another species, and so as another step. Whether such a layer would form, or last at a process's temperature, isn't tested here. Each reactant and product is at its lowest found, in a cell of its own with the whole layer. But Ir(CH2CHCH2)(CO)3* was sought by landing the free molecule, so a lower form may lie behind a barrier. A path may pass through such a form, and the values still count from the given one.", "the_layer_alone_in_rev-vdW-DF2": {"copies_by_their_bonds": {"O to 3 Ir": 12}}, "search": "The learned potential PET-MAD began 18 scans and 40 guesses with the bonds half made, tried tops in 64 further arrangements of the spectators, and refined the lowest. A further search put DFT's top on the clean face among the spectators. Another search began from a low pose of Ir(CH2CHCH2)(CO)3* that DFT had relaxed, and DFT also tried pulling that apart. DFT tried only the lowest few paths, and a lower one may exist. Moves between sites, of the spectators too, are taken to be faster than the step.", "known_errors": ["Against 15 barriers of small molecules on Ru, Rh, Ir and NiAl, derived from measurements (three are those of functionals that match molecular beams, one of them RPBE), the mean absolute error was 0.41 eV (46% of the mean size) in rev-vdW-DF2, 0.50 (55%) in r²SCAN+rVV10, 0.35 (39%) in optB88-vdW and 0.16 (18%) in RPBE. On average rev-vdW-DF2 put the 7 from the gas 0.56 eV (77%) too low, the 5 splittings on the surface 0.29 eV (31%) too low and the 3 recombinations 0.28 eV (22%) too high. In rev-vdW-DF2, 29 differences between them of over 0.2 eV (0.87 on average) were 58% off, and 86% had the right sign. So rev-vdW-DF2 missed our pass mark (0.2 eV and 25%, with differences under 50% off and 85% right in sign). RPBE met it. Trends between faces are barely tested. No measured case had a halogen, a precursor or a large ligand, or was on Mo or a silicide.", "In all 26 whole reactions that were checked against tabulated enthalpies (of metal halides, carbonyls and RuO₄), all four methods put the way from the gaseous precursor to the film too far uphill, by a mean 1.6 to 1.9 eV a molecule (47% to 57% of the mean size). Their spread doesn't show this error, and how it's shared among the steps is unknown.", "That check is of clean faces. Among spectators only two values were checked, water's binding among O on Ru and CO's barrier to burning among O on Rh (with 0.44 of a layer, against the measured 0.5), and the mean absolute error was 0.18 eV (20% of the mean size) in rev-vdW-DF2, 0.33 (37%) in r²SCAN+rVV10, 0.18 (21%) in optB88-vdW and 0.27 (30%) in RPBE. These are too few for a pass.", "A lower arrangement may exist. A fragment that is no step's reactant has seldom had such a start.", "Of 161 random states and tops on covered faces, a search twice as long from another seed found one lower by over 0.1 eV for 29 (18%), by 1.12 eV at most, and only a higher one for 25. It found one for 1 of the 2 that had none.", "In 14 random cases with no spin in the narrower cells, VASP's r²SCAN+rVV10 gave the saddles' heights over their two ends within 0.008 eV of this program's on average (1.0% of their mean size), and 0.04 eV at worst."], "outcome": "The top is a saddle that was converged on DFT's forces, with a negative curvature along its mode. DFT relaxations from its two sides gave the structures before and after it. Those could stop at 0.05 eV/Å, so either may be a shelf and no true minimum.", "top_above_the_reactants_eV": {"covered": {"rev-vdW-DF2": 1.32, "r²SCAN+rVV10": 1.2, "optB88-vdW": 1.44, "RPBE": 1.58, "range": "0.38 eV, 27% of their mean size (0.24 eV without RPBE)"}, "clean": {"rev-vdW-DF2": 0.66, "r²SCAN+rVV10": 0.59, "optB88-vdW": 0.77, "RPBE": 0.83}}, "top_above_the_free_molecule_eV": {"covered": {"rev-vdW-DF2": -1.25, "r²SCAN+rVV10": -2.03, "optB88-vdW": -1.01, "RPBE": 1.39, "range": "3.42 eV, 241% of their mean size (1.02 eV without RPBE)", "signs": "differ, but only by RPBE's"}, "clean": {"rev-vdW-DF2": -3.26, "r²SCAN+rVV10": -3.98, "optB88-vdW": -3.02, "RPBE": -0.97}}, "rise_of_the_top_from_the_clean_face_eV": {"rev-vdW-DF2": 2.0, "r²SCAN+rVV10": 1.95, "optB88-vdW": 2.01, "RPBE": 2.35, "range": "0.40 eV, 19% of their mean size (0.06 eV without RPBE)", "signs": "agree"}, "entrance": "PET-MAD pressed the molecule through the layer onto the slab and lifted it off in several ways, and DFT relaxed only the highest point of the lowest one or two, with the height of its centre held and springs that keep its bonds from stretching far, which can raise it. A point whose layer then moved by over 0.8 Å is passed over, so the easiest way in may be lower. It lay 4.0 Å from the slab, and at -0.37 eV against the free molecule in rev-vdW-DF2. So no clear barrier over the gas was seen, but the potential may hide one further in.", "rates": {"about": "By transition-state theory, at kT/h over the highest in free energy of the top and the two sides, with no tunnelling, diffusion or count of equivalent paths. Where two fragments meet, a constant is per site, and is to be multiplied by both coverages. The adsorbate's atoms vibrate harmonically on a rigid slab, with imaginary modes and those under 50 cm⁻¹ raised to that, which understates the entropy of what is loosely bound. They leave out the layer's own vibrations and the entropy of its arrangements. The products apart have no energy here, so no rise to them is counted.", "°C": [200, 300, 400], "forward": {"rev-vdW-DF2_zero_point_change_to_the_top_eV": -0.15, "rev-vdW-DF2_prefactor_over_the_top_at_300_°C_per_s": "1.3e+13", "log10_rate_constant_per_s": {"rev-vdW-DF2": [0.6, 2.8, 4.4], "r²SCAN+rVV10": [2.0, 4.0, 5.4], "optB88-vdW": [-0.6, 1.9, 3.6], "RPBE": [-2.1, 0.6, 2.5], "range": [4.1, 3.4, 2.9], "range_without_RPBE": [2.6, 2.1, 1.8]}}, "from_the_gas": {"about": "Of an ideal gas that is trapped at every collision, and then either leaves or takes this step, on 15 sites a nm². It assumes a free way to where the path begins, which may be a ready hole in the layer, so the real chance may be orders of magnitude lower.", "collisions_per_site_and_s_at_10_Pa": [4500.0, 4100.0, 3800.0], "log10_chance_per_collision_if_the_way_in_is_free": {"rev-vdW-DF2": [0.0, 0.0, 0.0], "r²SCAN+rVV10": [0.0, 0.0, 0.0], "optB88-vdW": [0.0, 0.0, -0.1], "RPBE": [-21.5, -19.0, -17.2], "range": [21.5, 19.0, 17.2], "range_without_RPBE": [0.0, 0.0, 0.1]}}}, "in_rev-vdW-DF2": {"apart": {"Ir(CH2CHCH2)(CO)3*": "Ir to 3 Ir; C to 1 Ir (×2); C to 3 Ir"}, "along_the_path": {"before": {"eV_against_the_top_on_the_structures_mesh": -0.34, "parting_C7–H8_Å": 1.1, "bonded": "Ir to 3 Ir; C to 1 Ir (×4)"}, "top": {"eV_against_the_top_on_the_structures_mesh": 0.0, "parting_C7–H8_Å": 1.54, "bonded": "Ir to 3 Ir; C to 1 Ir (×3); C to 2 Ir; H to 1 Ir"}, "after": {"eV_against_the_top_on_the_structures_mesh": -0.23, "parting_C7–H8_Å": 2.28, "bonded": "Ir to 3 Ir; C to 1 Ir (×3); C to 2 Ir; H to 1 Ir"}}, "at_the_top": {"bonds_to_the_slab_Å": {"Ir1–Ir(s)": [2.62, 2.65, 2.98], "C5–Ir(s)": [2.18], "C7–Ir(s)": [2.09, 2.19], "H8–Ir(s)": [1.65], "C10–Ir(s)": [2.11], "C14–Ir(s)": [2.12]}, "own_bonds_Å": {"Ir1–C2": 2.14, "C2–C5": 1.5, "C5–C7": 1.49, "Ir1–C10": 2.0, "C10–O11": 1.18, "Ir1–C12": 1.87, "C12–O13": 1.15, "Ir1–C14": 2.03, "C14–O15": 1.17}, "bader_charge_e": -0.11, "bader_charges_e": {"Ir1": 0.57, "C2": -0.07, "C5": -0.09, "C7": -0.19, "C10": 0.81, "O11": -1.08, "C12": 1.0, "O13": -1.07, "C14": 0.83, "O15": -1.07}, "work_function_eV": {"the_layer_alone": 6.26, "with_it": 5.8}, "wavenumbers_cm-1": "704i 54 56 62 75 92 114 142 160 188 198 271 315 364 391 398 411 441 466 479 486 509 524 542 575 618 639 807 867 924 976 1084 1109 1120 1156 1271 1427 1767 1843 1968 2037 2933 2944 2967 3039", "to_the_nearest_spectators_Å": ["H6–O(l) 2.52", "C7–O(l) 2.91", "H8–O(l) 3.07"], "structure_Å": "Ir1 0.00 0.00 2.16; C2 -1.51 -1.20 3.09; H3 -1.00 -1.96 3.69; H4 -2.08 -0.53 3.75; C5 -2.39 -1.78 2.03; H6 -3.44 -1.52 2.25; C7 -2.30 -3.23 1.66; H8 -0.82 -3.65 1.65; H9 -2.48 -3.99 2.44; C10 0.99 -1.73 1.99; O11 1.48 -2.63 2.58; C12 0.76 0.52 3.79; O13 1.29 0.86 4.75; C14 -1.26 1.59 2.10; O15 -1.89 2.31 2.77; Ir(s) 0.54 -1.32 -0.04; Ir(s) -0.99 1.22 0.03; Ir(s) 1.72 1.12 0.00; Ir(s) -2.24 -1.20 -0.07; Ir(s) -3.55 -3.52 0.01; Ir(s) -0.91 -3.58 0.00; O(l) -4.86 0.30 1.24; O(l) -4.97 -4.33 1.26; O(l) -0.91 -6.69 1.25"}}, "doubts": ["Some of these results are doubtful; see the notes after them."], "notes_on_the_results": {"doubts": ["Ir(CH2CHCH2)(CO)3* has a ligand that touches its Ir only by another atom than the usual C, which is 2.72 Å away.", "In rev-vdW-DF2 2 of 6 starts of Ir(CH2CHCH2)(CO)3* didn't stay as they were. The lowest of those became Ir(CH2CHCH2)(CO)2* + CO*, 0.44 eV above the given state, which may be short-lived.", "Ir(CH2CHCH2)(CO)3* on the clean face has a ligand that touches its Ir only by another atom than the usual C, which is 2.81 Å away.", "Ir(CH2CHCH2)(CO)3* on the clean face is 0.35 eV higher in rev-vdW-DF2 in the lowest pose found with no bond past the usual limit.", "In rev-vdW-DF2 2 of 6 starts of Ir(CH2CHCH2)(CO)3* on the clean face didn't stay as they were. The lowest of those became Ir(CH2CHCH2)(CO)2* + CO*, 0.31 eV below the given state, which may be short-lived.", "On PET-MAD 58 of 112 starts of Ir(CH2CHCH2)(CO)3* on the clean face broke up, so it may split as it lands. Its state is only the lowest that stayed whole."]}, "run_times": ["a search for a fragment's layers with the learned potential PET-MAD (179 atoms): 2,130 s on 16 vCPUs (AMD EPYC).", "anneals by molecular dynamics, and relaxations with a learned potential, and not DFT (162 atoms): 146 s on one shared H100.", "relaxations with a learned potential, and not DFT (162 atoms): 1 s on one shared H100.", "rev-vdW-DF2 relaxation of a slab in our DFT code, 4 runs (162 atoms): 179 to 242 s each on 16 vCPUs (AMD EPYC).", "a run of our DFT code that needed more memory, 3 runs (162 to 177 atoms): 199 to 470 s each on 16 vCPUs (AMD EPYC, Intel Xeon).", "rev-vdW-DF2 single point on a slab in our DFT code, with a search for lower electronic states, 3 runs (162 to 177 atoms): 805 to 1,369 s each on 32 vCPUs (AMD EPYC, Intel Xeon).", "a search for a fragment's poses with the learned potential PET-MAD (165 atoms): 4,742 s on 16 vCPUs (AMD EPYC).", "a search for a step's saddles with the learned potential PET-MAD, 4 runs (165 to 177 atoms): 1,067 to 4,773 s each on 16 vCPUs (AMD EPYC, Intel Xeon).", "a search for a fragment's poses among spectators with the learned potential PET-MAD (177 atoms): 2,349 s on 16 vCPUs (Intel Xeon).", "rev-vdW-DF2 search for a saddle and its ends in our DFT code, with the learned potential PET-MAD choosing the steps, 3 runs (177 atoms): 3,506 to 28,762 s each on 16 vCPUs (Intel Xeon).", "r²SCAN+rVV10 single point on a slab in our DFT code, with a search for lower electronic states, 2 runs (162 to 177 atoms): 582 to 718 s each on 16 vCPUs (AMD EPYC).", "optB88-vdW single point on a slab in our DFT code, with a search for lower electronic states, 2 runs (162 to 177 atoms): 315 to 433 s each on 16 vCPUs (AMD EPYC).", "RPBE single point on a slab in our DFT code, with a search for lower electronic states, 2 runs (162 to 177 atoms): 194 to 204 s each on 16 vCPUs (AMD EPYC, Intel Xeon).", "rev-vdW-DF2 single point on a slab in our DFT code, with a search for lower electronic states (162 atoms): 308 s on 16 vCPUs (Intel Xeon).", "rev-vdW-DF2 force constants of an adsorbate by finite differences in our DFT code, 3 runs (177 atoms): 1,979 to 3,667 s each on 16 vCPUs (AMD EPYC, Intel Xeon)."]}